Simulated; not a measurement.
{"formula": "CaSO3", "space_group": "Ama2", "property": "band gap", "method": {"name": "HSE06, without phonons or spin–orbit coupling, but for the values that name the coupling", "program": "dft"}, "notes": ["Coordinates of k are in the reciprocal axes of the conventional cell."], "values": {"band_gap_eV": 6.32, "gap_type": "direct", "valence_top_at": "zone-boundary point k = (0.5, 0.5, 0.5)", "conduction_bottom_at": "zone-boundary point k = (0.5, 0.5, 0.5)", "least_direct_gap_eV": 6.32, "band_gap_with_spin_orbit_eV": 6.32}, "structure": {"cell": {"a": 8.321, "b": 7.001, "c": 4.793}, "sites": [["Ca", "4a", 0, 0, 0], ["S", "4b", 0.25, 0.0731, 0.4666], ["O", "4b", 0.25, 0.0747, 0.7865], ["O", "8c", 0.1008, 0.1893, 0.3868]], "relaxed_in": "r²SCAN", "starting_structure": "a calculated one from the Alexandria database"}, "ground_state": {"method": "r²SCAN", "program": "dft", "energy_above_hull_meV_per_atom": 142, "band_gap_eV": 5.21, "magnetic_order": "none"}, "notes_on_the_results": {"notes": ["The valence bands are as high at the zone-boundary point k = (0, 0.5, 0.5), to within 0.01 eV.", "Spin–orbit coupling doesn't change the gap in r²SCAN on this structure, and so is taken not to change HSE06's.", "The remaining notes are on the crystal's structure and ground state.", "Another structure of this formula, one built by analogy with a form of CaSeO₃, in space group P2_1/c, lies 57 meV per atom below the crystal."], "on_the_method": {"known_error": "In our tests on 19 crystals other than halides to which it gave over 6 eV, HSE06 missed the measured gap, mostly an edge of absorption, by 0.65 eV on average, and was usually too narrow."}}, "run_times": {"this_property": ["HSE06 single point with band energies (10 atoms, 63 k-points, bands at 6 k-points): 11 s on 16 vCPUs (AMD EPYC).", "r²SCAN+SOC single point with band energies (10 atoms, 96 k-points, with a search for the band edges over many further k-points): 18 s on 16 vCPUs (AMD EPYC).", "Together these used 7.7 vCPU-minutes.", "Of these, the runs added for a study of the band edges with spin–orbit coupling (methods run: r²SCAN+SOC) used 4.8 vCPU-minutes.", "A calculation may also rest on runs that weren't added for it."]}}